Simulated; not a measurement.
{"formula": "HfCuSiAs", "space_group": "P4/nmm", "property": "phonon-limited electrical resistivity", "method": {"name": "Harmonic phonons and their coupling to the electrons by linear response in r²SCAN, without spin–orbit coupling, and then the Boltzmann equation, whose result our own script scales to the converged plasma energy", "program": "dft", "known_error": "In our tests it gave 0.35 to 1.6 times the measured resistivities of 37 compounds, and typically 0.85 times."}, "notes": ["The mesh of phonons stands for a supercell 14 Å wide. The electrons' smearing of 0.4 eV, with which the phonons were calculated, can hide a weak charge-density wave. For the sums over the Fermi surface, the phonons and their coupling were interpolated onto a much denser mesh.", "The resistivity that is given without an axis is the inverse of the conductivity's mean over directions, the mean free path is a mean too, and the plasma energy a root mean square.", "In our tests on 20 superconductors, λ in r²SCAN was typically 1.5 times the value inferred from experiment."], "caution": "Some of these results are doubtful; see the notes after them.", "structure": {"origin_choice": 2, "cell": {"a": 3.622, "c": 9.675}, "sites": [["Hf", "2c", 0.25, 0.25, 0.2813], ["Cu", "2a", 0.75, 0.25, 0], ["Si", "2b", 0.75, 0.25, 0.5], ["As", "2c", 0.25, 0.25, 0.8211]], "relaxed_in": "r²SCAN", "starting_structure": "a calculated one from the Materials Project"}, "values": {"resistivity_300K_microohm_cm": 16, "resistivity_by_axis_300K_microohm_cm": {"a": 12, "c": 51}, "resistivity_rise_300K_percent_per_K": 0.4, "resistivity_77K_microohm_cm": 1.7, "resistivity_of_8nm_wire_along_best_of_three_axes_300K_microohm_cm": 45, "current_weighted_mean_free_path_300K_nm": 19, "drude_lifetime_300K_fs": 24, "electronic_thermal_conductivity_by_wiedemann_franz_300K_W_per_m_K": 46, "plasma_energy_eV": 3.6, "plasma_energy_by_axis_eV": {"a": 4.1, "c": 2.0}, "root_mean_square_fermi_speed_1e6_m_per_s": 0.73, "states_of_both_spins_at_fermi_level_per_eV_per_atom": 0.15, "electron_phonon_coupling_lambda": 0.19, "transport_electron_phonon_coupling": 0.19, "phonon_energy_below_which_half_of_the_transport_coupling_lies_meV": 27, "phonon_energy_below_which_half_of_the_resistivity_at_77K_lies_meV": 15}, "ground_state": {"method": "r²SCAN", "program": "dft", "energy_above_hull_meV_per_atom": 12, "magnetic_order": "none"}, "notes_on_the_results": {"notes": ["In μΩ cm, the resistivity is 1207 times the transport coupling, λ_tr, over the square of the plasma energy in eV, times 0.90 for how fully 300 K excites the phonons, and times 0.98 for the rest: the current favours the states that scatter least, and the bands change within kT of the Fermi level. The rise with temperature and the value at 77 K are by Ziman's formula, which at 77 K lay 10 to 80% above the full Boltzmann equation in our tests.", "The wire is a square one along a, the best of three directions at right angles, whose walls scatter every electron diffusely. Wires in other directions may differ: in our two tests on cubic metals, they gave up to 7% more in NiAl, and about twice as much in ReO₃.", "The mean free path isn't scaled to the converged plasma energy, and its convergence with the mesh for the Fermi surface wasn't checked. With an eighth of the points on the mesh for the Fermi surface, the resistivity comes out within 1%, and the wire's differs by under 1%. The full mesh's density of states is within 3% of the converged one. The phonons' own mesh wasn't refined. At q = (0, 0, 0.5), q = (0.5, 0, 0.5) and q = (0.5, 0.5, 0.5) in the reciprocal axes of the cell that is given, where a distortion would double the primitive cell, the phonons are merely interpolated, so an instability there could be missed."]}, "run_times": {"this_property": ["r²SCAN single point, 2 runs (8 atoms): 6 s (100 k-points) and 21 s (726 k-points) on 4 vCPUs (Intel Xeon 6975P-C).", "r²SCAN relaxation, 2 runs (8 atoms): 8 s (128 k-points, 5 steps) and 20 s (300 k-points, 4 steps) on 4 vCPUs.", "r²SCAN DFPT electron–phonon coupling with its ground state, Boltzmann resistivity and Eliashberg equations (8 atoms, 128 k-points, 16-point q-mesh, 3,456-point fine k- and q-mesh): 18 min on 60 vCPUs (AMD EPYC).", "Together these used 18 vCPU-hours."]}}